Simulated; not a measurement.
{"formula": "Rb2FeSnBr6", "space_group": "Immm", "property": "refractive index and optical absorption", "method": {"name": "r²SCAN+U+rVV10 by independent particles, moved to HSE06's gap, without excitons, local fields, phonons or spin–orbit coupling", "program": "dft", "known_error": "We have no test on magnets, and in our tests on 54 other crystals with direct gaps over 1.2 eV, it missed the refractive index measured below the gap by 3% on average."}, "notes": ["In a magnet one shift for all transitions is crude, and those within an ion's own shell, which colour many such crystals, are missing.", "The onsets share the error of HSE06's gap. In our tests on 44 magnetic insulators of 3d metals, HSE06 missed the measured gap, mostly an edge of absorption, by 0.7 eV on average, and was usually too wide.", "The remaining notes are on the crystal's structure and ground state.", "In our tests on five chlorides and bromides, the gap in r²SCAN with a U was up to 1.5 eV too narrow.", "r²SCAN+U+rVV10 can choose the wrong magnetic order, or give one to a crystal that really has none.", "With a U, an order of the d orbitals can distort a crystal far more than it really does."], "caution": "Some of these results are doubtful; see the notes after them.", "structure": {"cell": {"a": 7.734, "b": 7.787, "c": 11.026}, "sites": [["Rb", "4i", 0, 0, 0.2491], ["Fe", "2b", 0, 0.5, 0.5], ["Sn", "2d", 0.5, 0, 0.5], ["Br", "4j", 0.5, 0, 0.2387], ["Br", "8n", 0.2627, 0.2374, 0]], "relaxed_in": "r²SCAN+U+rVV10 (U = 2.5 eV on Fe)", "starting_structure": "a calculated one from the Alexandria database"}, "values": {"refractive_index_at_long_wavelengths": 2.05, "electronic_permittivity": 4.22, "refractive_index_at_589_nm": 2.21, "refractive_index_at_589_nm_by_polarisation": {"along a": 2.22, "along b": 2.21, "along c": 2.19}, "abbe_number": null, "onset_of_direct_absorption_at_1_per_μm_eV": 2.73, "onset_above_band_gap_eV": 0.14, "onset_of_direct_absorption_at_10_per_μm_eV": 2.94, "direct_absorption_at_589_nm_per_μm": 0, "efficiency_of_an_ideal_solar_cell_0.5_μm_thick_by_direct_absorption_percent": 7.8}, "ground_state": {"method": "r²SCAN+U+rVV10", "program": "dft", "energy_above_hull_meV_per_atom": 52, "magnetic_order": "antiferromagnetic"}, "notes_on_the_results": {"notes": ["Every transition is moved up by 0.49 eV, which makes the least direct gap 2.72 eV, as in HSE06. The band gap in HSE06 is 2.60 eV, and without phonons nothing is absorbed between the two.", "The transition across r²SCAN+U+rVV10's least direct gap is weak: its Kane energy 2|p|²/m is 0.53 eV, as a mean over polarisations (0.00 along a, 0.35 along b and 1.2 along c). The first transition at that point whose mean Kane energy is 1 eV or more lies 0.97 eV higher.", "The polarisations' onsets lie close together: their spread, from where one reaches 1 per μm to where all do, is 0.04 eV.", "Up to 10 eV, the mean ε₂, smoothed by 0.1 eV, has peaks of 4.5 at 4.8 eV and 4.8 at 9.0 eV.", "The mean index rises by 0.1895 from 656 to 486 nm, for an Abbe number of 6.4, which doesn't count, since the crystal absorbs at or near those wavelengths.", "Sunlight (AM1.5G) offers 5.1 mA/cm² above the band gap of 2.60 eV, of which a film 500 nm thick on a mirror, with no reflection at its front, absorbs 3.7 by direct transitions. With only the radiative loss of a perfect absorber with that gap, a film's efficiency would be 7.8%.", "The order of its spins splits polarisations that the given structure makes alike, so the spread of the onsets is unsure, and the birefringence may owe something to that order.", "The remaining notes are on the crystal's structure and ground state.", "The crystal's structure is within 0.1 Å of space group Fm-3m.", "The crystal's relaxation began in space group Fm-3m with 10 atoms in the primitive cell, and didn't keep that symmetry."]}, "run_times": {"this_property": ["HSE06 single point with band energies (20 atoms, 15 k-points, bands at 7 k-points, spin-polarised): 57 s on 32 vCPUs (Intel Xeon).", "r²SCAN+U+rVV10 single point with independent-particle optics (20 atoms, 64 k-points, 214 bands, k·p interpolation between the k-points, spin-polarised): 2.5 min on 16 vCPUs (Intel Xeon).", "r²SCAN+U+rVV10 single point with independent-particle optics (20 atoms, 64 k-points, 1 k-point for the optics, 50 empty bands, spin-polarised): 61 s on 16 vCPUs (Intel Xeon).", "Together these used 86 vCPU-minutes."]}}